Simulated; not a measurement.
{"formula": "Na3CoO4", "space_group": "Fmm2", "property": "effective masses", "method": {"name": "r²SCAN+U without spin–orbit coupling or phonons, as the bare bands' conductivity masses, averaged over each edge's carriers at 300 K", "program": "The DFT code and BoltzTraP2 26.3.1"}, "notes": ["A carrier's mass is the harmonic mean over directions.", "The distance to the next band is the least at one k-point, among the states within 0.1 eV of the edge.", "The moments are held in their order, which a real crystal may have lost at 300 K. Another order, even of nearly the same energy, can halve or double a heavy mass.", "Values are capped at 50 mₑ. A heavier mass is only rough, and the interpolation's noise can make it far too light.", "These masses can depend strongly on the U, and with the same U two codes differed by a quarter in one of our tests. Real carriers in such a crystal may hop as small polarons, which are left out.", "The remaining notes are on the crystal's structure and ground state.", "In our tests on oxides, the gap in r²SCAN with a U missed measured ones by 0.5 eV on average, and was about as often too wide as too narrow.", "r²SCAN+U can choose the wrong magnetic order, or give one to a crystal that really has none."], "caution": "Some of these results are doubtful; see the notes after them.", "values": {"electron_mass_mₑ": 7.8, "electron_masses_by_direction_mₑ": {"along a": 4.3, "along c": 7.5, "along b": 47}, "electron_density_of_states_mass_mₑ": 6.7, "effective_density_of_conduction_states_at_300_K_per_cm3": 4.3e+20, "distance_to_the_next_conduction_band_of_its_spin_eV": 0.15, "hole_mass_mₑ": 8.8, "hole_masses_by_direction_mₑ": {"along a": 3.6, "along c": 17, "along b": "over 50"}, "hole_density_of_states_mass_mₑ": 9.9, "effective_density_of_valence_states_at_300_K_per_cm3": 7.8e+20, "distance_to_the_next_valence_band_of_its_spin_eV": 0.02}, "structure": {"cell": {"a": 6.877, "b": 8.777, "c": 6.696}, "sites": [["Na", "4a", 0, 0, 0], ["Na", "8b", 0.25, 0.25, 0.24], ["Co", "4a", 0, 0, 0.5529], ["O", "8c", 0, 0.1876, 0.4713], ["O", "8d", 0.2142, 0, 0.6927]], "relaxed_in": "r²SCAN+U (U = 2.3 eV on Co)", "starting_structure": "a calculated one from the Alexandria database"}, "ground_state": {"method": "r²SCAN+U", "program": "dft", "energy_above_hull_meV_per_atom": 95, "magnetic_order": "antiferromagnetic"}, "notes_on_the_results": {"notes": ["Holes: 3.64 mₑ along a, 16.9 along c and 170 along b, with a harmonic mean of 8.83. Their density-of-states mass, with all bands and valleys, is 9.90 mₑ. At the edge's own wavevector, the next band of its spin lies 0.05 eV lower. Among the states within 0.1 eV of the edge, that vertical distance falls to about 0.02 eV.", "The gap of these bands, 1.15 eV, is well under HSE06's, 2.18, but HSE06 can overstate the gaps of such compounds, so either may be the nearer.", "The magnetic cell is twice as large as the crystal's primitive cell. That folds the bands, so the next band can be the same one, brought from another wavevector.", "The remaining notes are on the crystal's structure and ground state.", "The crystal's relaxation began in space group I-42m with 8 atoms in the primitive cell, and didn't keep that symmetry."], "on_the_method": {"known_error": "We have no test on magnets or on bands as narrow as its electrons' and holes', whose masses depend strongly on the functional and the U, and whose real carriers often hop as small polarons."}}, "run_times": {"this_property": ["r²SCAN+U single point with band energies, 4 runs (16 atoms, 192 k-points, spin-polarised): from 10 s (bands at 60 k-points) to 50 s (bands at 320 k-points) on 16 vCPUs, summing to 1.8 min.", "BoltzTraP2, band interpolation and Boltzmann transport (16 atoms, 14 bands, 144 irreducible k-points): 7 s on 4 vCPUs (AMD EPYC).", "Together these used 29 vCPU-minutes."]}}